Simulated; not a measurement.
{"formula": "Y6AuTe5", "space_group": "C2/m", "property": "plasma frequency and Fermi velocity", "method": {"name": "r²SCAN+rVV10", "program": "The DFT code and BoltzTraP2 26.3.1", "known_error": "In our tests on 28 metals, its plasma frequencies missed the measured ones by 13% in the median and were mostly too high, most of all in the magnets Fe and FeSn, at 1.7 and 2.6 times the measured."}, "notes": ["BoltzTraP2 interpolated the bands from 476 irreducible k-points. The sums over the Fermi surface are at 300 K, without spin–orbit coupling. The plasma frequency is Drude's, unscreened. All electrons are taken to have one mean free path λ, which isn't calculated. Correlations that make electrons heavier are left out."], "structure": {"cell": {"a": 7.53, "b": 12.989, "c": 7.504, "beta": 109.32}, "sites": [["Y", "4i", 0.2275, 0, 0.7601], ["Y", "8j", 0.2305, 0.1543, 0.2313], ["Au", "2a", 0, 0, 0], ["Te", "2d", 0, 0.5, 0.5], ["Te", "4g", 0, 0.3356, 0], ["Te", "4h", 0, 0.1776, 0.5]], "relaxed_in": "r²SCAN+rVV10", "starting_structure": "a calculated one from the Alexandria database"}, "values": {"plasma_frequency_eV": 2.34, "rms_fermi_velocity_1e5_m_per_s": 4.72, "resistivity_times_mean_free_path_1e-16_ohm_m2": 43.0, "lowest_plasma_frequency_eV": 2.19, "highest_plasma_frequency_eV": 2.43, "resistivity_times_mean_free_path_along_best_axis_1e-16_ohm_m2": 39.5, "resistivity_times_mean_free_path_along_worst_axis_1e-16_ohm_m2": 49.3}, "ground_state": {"method": "r²SCAN+rVV10", "program": "dft", "energy_above_hull_meV_per_atom": 0, "magnetic_order": "none"}, "notes_on_the_results": {"notes": ["The plasma frequency is 2.43 eV at 2° from a, 2.39 along b and 2.19 at 2° from the normal to the ab plane, with a root mean square of 2.34. On their own k-mesh, these sums have 0.27 states per eV and atom at the Fermi level.", "The resistivity times λ is 39.5 × 10⁻¹⁶ Ω m² at 9° from a, 41.5 along b and 49.3 at 9° from the normal to the ab plane, with a harmonic mean of 43.0."]}, "run_times": {"this_property": ["r²SCAN+rVV10 single point with band energies, 5 runs (12 atoms, 135 k-points): from 23 s (bands at 183 k-points) to 41 s (bands at 320 k-points) on 16 vCPUs, summing to 2.9 min.", "BoltzTraP2, band interpolation and Boltzmann transport, 3 runs (12 atoms): from 2 s (6 bands, 68 irreducible k-points) to 4 s (7 bands, 476 irreducible k-points) on 4 vCPUs (AMD EPYC), summing to 9 s.", "Together these used 46 vCPU-minutes."]}}